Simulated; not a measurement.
{"formula": "Y8GaSn2", "space_group": "C2/m", "property": "plasma frequency and Fermi velocity", "method": {"name": "r²SCAN", "program": "The DFT code and BoltzTraP2 26.3.1", "known_error": "In our tests on 28 metals, its plasma frequencies missed the measured ones by 13% in the median and were mostly too high, most of all in the magnets Fe and FeSn, at 1.7 and 2.6 times the measured."}, "notes": ["BoltzTraP2 interpolated the bands from 1504 irreducible k-points. The sums over the Fermi surface are at 300 K, without spin–orbit coupling. The plasma frequency is Drude's, unscreened. All electrons are taken to have one mean free path λ, which isn't calculated. Correlations that make electrons heavier are left out.", "These are the figures of the magnetic order that is given, and can change much with that order."], "caution": "The crystal's structure or ground state is in some doubt; see the notes after the results.", "values": {"plasma_frequency_eV": 1.57, "rms_fermi_velocity_1e5_m_per_s": 1.76, "resistivity_times_mean_free_path_1e-16_ohm_m2": 38.4, "lowest_plasma_frequency_eV": 1.41, "highest_plasma_frequency_eV": 1.69, "resistivity_times_mean_free_path_along_best_axis_1e-16_ohm_m2": 34.7, "resistivity_times_mean_free_path_along_worst_axis_1e-16_ohm_m2": 45.2, "spin_polarisation_of_current_percent": 4}, "structure": {"cell": {"a": 19.4, "b": 5.044, "c": 6.74, "beta": 104.63}, "sites": [["Y", "4i", 0.0899, 0, 0.465], ["Y", "4i", 0.1535, 0, 1.0008], ["Y", "4i", 0.2819, 0, 0.6777], ["Y", "4i", 0.4789, 0, 0.2181], ["Ga", "2a", 0, 0, 0], ["Sn", "4i", 0.3203, 0, 0.2453]], "relaxed_in": "r²SCAN", "starting_structure": "a calculated one from the Alexandria database"}, "ground_state": {"method": "r²SCAN", "program": "dft", "energy_above_hull_meV_per_atom": 121, "magnetic_order": "ferromagnetic"}, "notes_on_the_results": {"notes": ["The plasma frequency is 1.69 eV at 22° from [10−1], 1.60 along b and 1.41 at 31° from [101], with a root mean square of 1.57.", "The resistivity times λ is 34.7 × 10⁻¹⁶ Ω m² at 23° from [10−1], 36.8 along b and 45.2 at 30° from [101], with a harmonic mean of 38.4.", "The mean plasma frequency is 1.13 eV for the majority spin and 1.09 eV for the minority spin, which add in squares. In these sums the two spins have 0.44 and 0.45 states per eV and atom, with root-mean-square velocities of 1.80 and 1.71 × 10⁵ m/s. With one relaxation time, the current's spin polarisation is 4%, in favour of the majority spin.", "The remaining notes are on the crystal's structure and ground state.", "DFT often gives a metal weak moments that the real one lacks, so this one's may not be real."]}, "run_times": {"this_property": ["r²SCAN single point with band energies, 8 runs (11 atoms, 280 k-points, spin-polarised): from 36 s (bands at 205 k-points) to 2.3 min (bands at 752 k-points) on 16 vCPUs, summing to 9.3 min.", "BoltzTraP2, band interpolation and Boltzmann transport, 4 runs (11 atoms, 15 bands): from 4 s (70 irreducible k-points) to 14 s (1,504 irreducible k-points) on 4 vCPUs (AMD EPYC), summing to 27 s.", "Together these used 2.5 vCPU-hours."]}}